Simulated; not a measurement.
{"subject": "Segregation of Sn in place of Al to the Σ3 (112)[1-10] symmetric tilt boundary of RuAl (CsCl type)", "series": ["Guests in place of Al at the Σ3 (112)[1-10] symmetric tilt boundary of RuAl (CsCl type), in which the guest changes", "Sn in place of Al at the grain boundaries of RuAl (CsCl type), in which the boundary changes"], "method": "Plane-wave PAW r²SCAN, at a cutoff of 450 eV, with no spin–orbit coupling, zero-point energy or entropy. The periodic cell has 176 sites and one guest for every 0.87 nm² of the boundary, 9.9 Å from its images. Its size is fixed, and its second boundary, whose atoms are held, is 13.5 Å away. The learned potential PET-MAD proposed forms at the boundary from 30 starts. r²SCAN relaxed 3 of those forms, mostly the likeliest to be lowest. The perfect crystal, in a cell of 128 sites, was searched likewise. Throughout, the perfect crystal included, the guest replaces one Al atom. It may prefer another sort of site, which isn't compared here. A guest beside a vacancy wasn't tried, and a large one may lie lower there. Relaxations ran to 0.015 eV/Å, looser than the program's default, on 4 k-points with a Gaussian smearing of 0.25 eV. Each energy is a single point on 24 k-points, at a smearing of 0.15 eV, with a search for lower electronic states, extrapolated to no smearing. In those the program solves a few k-points and interpolates to the rest, which isn't its default, and the search's trials take a coarser mesh. The other cells' meshes are about as dense. The other methods are such single points on r²SCAN's lowest structures, scaled to their own volume of RuAl: PBEsol (360 eV, lengths × 0.9975) and RPBE (360 eV, lengths × 1.0131). Neighbours are an element's atoms up to 1.25 times as far as its nearest. A segregation energy is a form's energy less that of the guest's lowest form in the perfect crystal, so a negative one means that the boundary binds it. Whether the guest would dissolve or precipitate isn't tested.", "known_errors": "In our tests on 6 cases in conducting compounds, twice the area moved the lowest segregation energy by 0.03 eV on average (3% of the mean size, and at most 0.05 eV), and the change in the work of separation by 0.02 eV on average (2% of the mean size, and at most 0.03 eV). Harder searches on other potentials found a form over 0.05 eV lower, in the bulk or at the boundary, in 1 of 20 random cases, and on the faces in 1 of 20. The wider cells were of NiAl, RuAl and TiN, the searches were in those, ZrN and TaN, and neither had a silicide or an antisite.", "lab_check": "Too few measurements could be compared to pass or fail our segregation energies in conducting compounds. Against the only one, a loosely measured free energy in NiAl, r²SCAN bound the guest too strongly, by 438% of the measured size.", "clean_boundary": {"method": "r²SCAN", "crystal": "CsCl type", "sigma": 3, "disorientation_deg": 60.0, "energy_J_m2": 0.633, "excess_volume_A": 0.14, "work_of_separation_J_m2": 4.86, "roomiest_hole_radius_A": 1.87, "roomiest_hole_radius_in_the_bulk_A": 1.67, "repeat_in_coincidence_cells": 1, "found_by": "A search of 1,492 trials on interatomic potentials, ranked by the learned PET-MAD, varied the grains' slide, the boundary's number of atoms and its repeat, at the crystal's composition. r²SCAN relaxed the lowest candidates, and this is the lowest of those that ended soundly, or the simplest that ties with it."}, "doubts": ["Some of these results are doubtful; see the notes after them."], "in_the_perfect_crystal": [{"form": "in place of Al", "r²SCAN": {"site_without_the_guest": {"neighbours": "8 Ru at a mean 2.58 Å and 6 Al at a mean 2.98 Å", "Voronoi_volume_A3": 13.3}, "guest_to_neighbours_A": {"Ru": [2.63, 2.63, 2.63, 2.63, 2.63, 2.63, 2.63, 2.63], "Al": [3.02, 3.02, 3.02, 3.02, 3.02, 3.02]}, "guest_Voronoi_volume_A3": 14.0, "largest_move_of_the_host_A": 0.05, "guest_Bader_charge_e": 0.6}}], "at_the_boundary": [{"form": "in place of Al, on the plane (the roomiest site)", "such_places_per_nm2": 4.59, "r²SCAN": {"site_without_the_guest": {"neighbours": "8 Ru at a mean 2.61 Å and 6 Al at a mean 3.04 Å", "Voronoi_volume_A3": 13.8}, "guest_to_neighbours_A": {"Ru": [2.63, 2.63, 2.64, 2.64, 2.7, 2.7, 2.7, 2.7], "Al": [3.04, 3.04, 3.04, 3.04, 3.13, 3.13]}, "guest_Voronoi_volume_A3": 14.7, "largest_move_of_the_host_A": 0.08, "guest_Bader_charge_e": 0.58, "segregation_energy_eV": -0.08}}, {"form": "in place of Al, 1.4 Å from the plane", "such_places_per_nm2": 9.18, "r²SCAN": {"site_without_the_guest": {"neighbours": "7 Ru at a mean 2.59 Å and 6 Al at a mean 2.92 Å", "Voronoi_volume_A3": 13.7}, "guest_to_neighbours_A": {"Ru": [2.62, 2.62, 2.63, 2.65, 2.65, 2.68, 2.68], "Al": [2.74, 3.0, 3.01, 3.02, 3.02, 3.04]}, "guest_Voronoi_volume_A3": 14.5, "largest_move_of_the_host_A": 0.12, "guest_Bader_charge_e": 0.38, "segregation_energy_eV": -0.07}}, {"form": "in place of Al, 2.5 Å from the plane (the tightest site)", "such_places_per_nm2": 9.18, "r²SCAN": {"site_without_the_guest": {"neighbours": "8 Ru at a mean 2.59 Å and 6 Al at a mean 3.00 Å", "Voronoi_volume_A3": 13.4}, "guest_to_neighbours_A": {"Ru": [2.62, 2.63, 2.63, 2.64, 2.64, 2.65, 2.65, 2.66], "Al": [2.98, 2.98, 3.01, 3.05, 3.05, 3.12]}, "guest_Voronoi_volume_A3": 14.1, "largest_move_of_the_host_A": 0.06, "guest_Bader_charge_e": 0.59, "segregation_energy_eV": 0.04}}], "lowest_form": {"segregation_energy_eV": {"r²SCAN": -0.08, "PBEsol": -0.11, "RPBE": -0.12}, "agreement": "The methods agree on the sign. In r²SCAN, PBEsol and RPBE the boundary binds the guest. They span 0.04 eV, or 33% of the largest."}, "cohesion": {"method": "The cell is parted at the weakest cut that was found for the clean boundary (others may be as weak) by 13 Å of vacuum, with a dipole correction, and relaxed. The change in the work of separation is the guest's energy on the faces less that in its lowest form at the boundary (Rice and Wang's measure), so a positive one strengthens it and a negative one embrittles it. This is ideal brittle parting, with no plasticity, and it matters only as far as the guest gathers there. r²SCAN relaxed 1 of the potential's forms on the faces.", "lab_check": "Too few measurements could be compared to pass or fail our changes to cohesion in conducting compounds. r²SCAN had the right sign for 0 of 2 guests that mechanical tests find to strengthen NiAl's boundaries, or for 2 of 2 with the guest left where the cut finds it. No other compound was checked.", "doubts": ["Some of these results are doubtful; see the notes after them."], "with_the_guest_in_its_lowest_form_on_or_just_under_either_face": {"form": "in place of Al, 0.4 Å beyond the outermost plane of a face that ends in Al and Ru", "r²SCAN": {"site_without_the_guest": {"neighbours": "5 Ru at a mean 2.56 Å and 3 Al at a mean 2.91 Å"}, "guest_off_that_site_A": 0.41, "guest_to_neighbours_A": {"Ru": [2.66, 2.67, 2.78, 2.81, 2.81], "Al": [3.05, 3.06, 3.38]}, "largest_move_of_the_host_A": 0.12, "guest_Bader_charge_e": 0.26, "change_in_work_function_eV": 0.06, "segregation_energy_eV": -1.55}, "change_in_work_of_separation_eV_per_guest": {"r²SCAN": -1.47, "PBEsol": -1.35, "RPBE": -1.39}, "at_this_coverage": {"r²SCAN": {"J_m2": -0.27, "percent_of_the_clean_work": -5.6}}, "agreement": "The methods agree on the sign. In r²SCAN, PBEsol and RPBE it lowers the work of separation of the boundary. They span 0.12 eV, or 8% of the largest."}, "with_the_guest_left_where_that_cut_finds_it": "the same form", "notes_on_the_results": {"doubts": ["In r²SCAN, on the faces, the cell without the guest is magnetic, which may be an artefact."]}}, "structure": {"about": "The lowest form at the boundary, relaxed in r²SCAN, in Å, from the guest outwards. The boundary is normal to z.", "cell": [[8.437, 5.167, 0.0], [-8.437, 5.167, 0.0], [0.0, 0.0, 27.069]], "atoms": "Sn 0.00 0.00 0.00; Ru 0.00 -0.78 2.51; Ru 0.00 -0.79 -2.51; Ru 0.00 -2.64 0.00; Ru 0.00 2.64 0.00; Ru -2.15 0.96 -1.30; Ru 2.16 0.96 -1.30; Ru 2.15 0.97 1.30; Ru -2.16 0.97 1.30; Al -2.13 -1.67 1.39; Al -2.13 -1.67 -1.39; Al 2.14 -1.67 1.39; Al 2.13 -1.67 -1.39; Al 0.00 1.83 -2.54; Al 0.00 1.83 2.54; Al 0.00 -3.36 2.53; Al 0.00 -3.36 -2.53; Al 4.21 -0.03 0.00; Al -4.21 -0.03 0.00; Al -2.11 0.05 -3.76; Al -2.11 0.05 3.76; Al 2.12 0.05 -3.76; Al 2.12 0.05 3.76; Al -2.10 3.52 -1.37; Al 2.11 3.52 -1.37; Al -2.10 3.52 1.37; Al 2.11 3.52 1.37; Ru -4.22 2.57 0.00; Ru 4.22 2.57 0.00; Ru -4.23 -0.75 2.47; Ru -4.23 -0.76 -2.47; Ru 4.23 -0.75 2.47; Ru 4.23 -0.76 -2.47; Ru -2.11 -2.53 3.76; Ru 2.11 -2.53 3.76; Ru -2.10 -2.54 -3.76; Ru 2.11 -2.54 -3.76; Ru 0.00 0.92 -4.94; Ru 0.00 0.92 4.95; Ru -2.11 2.64 -3.75; Ru 2.11 2.64 -3.75; Ru -2.11 2.64 3.75; Ru 2.11 2.64 3.75; Ru 0.00 4.41 -2.47; Ru 0.00 4.41 2.47; Al 0.00 5.15 0.00; Al 0.00 -1.65 4.95; Al 0.00 -1.66 -4.95; Al -4.23 1.83 -2.53; Al -4.23 1.83 2.54; Al 4.23 1.83 -2.53; Al 4.23 1.83 2.53; Al 0.00 3.51 -4.93; Al 0.00 3.52 4.93; Ru 0.00 -4.24 4.94; Ru 0.00 -4.25 -4.94; Ru -6.32 0.95 -1.26; Ru 6.32 0.95 1.26; Ru -6.32 0.95 1.26; Ru 6.32 0.95 -1.26; Ru -4.22 0.92 -4.94; Ru -4.22 0.93 4.95; Ru 4.22 0.92 -4.94; Ru 4.22 0.93 4.95; Ru -2.11 -0.82 -6.18; Ru -2.11 -0.82 6.18; Ru 2.11 -0.82 6.18; Ru 2.11 -0.82 -6.18; Al -4.22 -1.65 -4.93; Al -4.22 -1.65 4.93; Al 4.22 -1.65 4.93; Al 4.22 -1.65 -4.93; Al -2.11 1.76 -6.18; Al 2.11 1.76 -6.18; Al -2.11 1.77 6.18; Al 2.11 1.77 6.18; Al -6.33 0.05 3.76; Al -6.33 0.04 -3.76; Al 6.33 0.04 -3.76; Al 6.34 0.05 3.76; Al -2.11 -3.40 6.19; Al -2.11 -3.40 -6.18; Al 2.11 -3.40 -6.18; Al 2.11 -3.40 6.19; Al 0.00 0.07 -7.37; Al 0.00 0.07 7.37; Ru 0.00 -2.52 -7.38; Ru 0.00 -2.51 7.38; Ru 0.00 2.65 -7.37; Ru 0.00 2.65 7.37; Al -4.22 0.07 -7.37; Al 4.22 0.07 -7.37; Al -4.22 0.07 7.37; Al 4.22 0.07 7.37; Ru -4.22 -2.51 -7.37; Ru -4.22 -2.51 7.37; Ru 4.22 -2.51 -7.37; Ru 4.22 -2.51 7.37; Ru -6.33 -0.82 -6.18; Ru -6.33 -0.82 6.18; Ru 6.33 -0.82 6.18; Ru 6.33 -0.82 -6.18; Ru -2.11 0.91 -8.61; Ru 2.11 0.91 -8.61; Ru -2.11 0.91 8.61; Ru 2.11 0.91 8.61; Al 0.00 -5.10 -7.37; Al 0.00 -5.10 7.37; Al -2.11 -1.68 -8.62; Al 2.11 -1.68 -8.62; Al -2.11 -1.68 8.62; Al 2.11 -1.68 8.62; Al -2.11 3.48 -8.62; Al 2.11 3.48 -8.62; Al -2.11 3.48 8.62; Al 2.11 3.48 8.62; Ru 0.00 -0.80 -9.80; Ru 0.00 -0.80 9.80; Al 0.00 1.79 -9.79; Al 0.00 1.79 9.79; Al 0.00 -3.38 -9.80; Al 0.00 -3.38 9.80; Ru -4.22 -0.80 -9.80; Ru 4.22 -0.80 -9.80; Ru -4.22 -0.80 9.80; Ru 4.22 -0.80 9.80; Ru -6.33 0.91 -8.61; Ru 6.33 0.91 -8.61; Ru -6.33 0.91 8.61; Ru 6.33 0.91 8.61; Ru 0.00 4.37 -9.80; Ru 0.00 4.37 9.80; Al -4.22 1.79 -9.79; Al 4.22 1.79 -9.79; Al 4.22 1.79 9.79; Al -4.22 1.79 9.79; Al -2.11 0.01 -11.02; Al 2.11 0.01 -11.02; Al -2.11 0.01 11.02; Al 2.11 0.01 11.02; Ru -2.11 -2.57 -11.08; Ru 2.11 -2.57 -11.08; Ru -2.11 -2.57 11.08; Ru 2.11 -2.57 11.08; Ru -2.11 2.59 -11.08; Ru 2.11 2.59 -11.08; Ru -2.11 2.59 11.08; Ru 2.11 2.59 11.08; Al 0.00 -1.68 -12.17; Al 0.00 -1.68 12.17; Ru 0.00 0.88 -12.28; Ru 0.00 0.88 12.28; Al 0.00 3.49 -12.17; Al 0.00 3.49 12.17; Al -6.33 0.01 -11.02; Al -6.33 0.01 11.02; Al 6.33 0.01 -11.02; Al 6.33 0.01 11.02; Al -4.22 -1.68 -12.17; Al 4.22 -1.68 -12.17; Al -4.22 -1.68 12.17; Al 4.22 -1.68 12.17; Ru 0.00 -4.28 -12.28; Ru 0.00 -4.28 12.28; Ru -4.22 0.88 -12.28; Ru 4.22 0.88 -12.28; Ru -4.22 0.88 12.28; Ru 4.22 0.88 12.28; Ru -2.11 -0.74 -13.53; Ru 2.11 -0.74 -13.53; Al -2.11 1.87 -13.53; Al 2.11 1.87 -13.53; Al -2.11 -3.30 -13.53; Al 2.11 -3.30 -13.53; Ru -6.32 -0.74 -13.53; Ru 6.33 -0.74 -13.53"}, "notes_on_the_results": {"doubts": ["In r²SCAN, at the boundary, the cell without the guest is magnetic, which may be an artefact."]}, "run_times": ["relaxations with the learned potential PET-MAD, which propose the guest's sites, 3 runs (128 to 176 atoms): 28 to 127 s each on 16 vCPUs (AMD EPYC, Intel Xeon).", "r²SCAN relaxation, 7 runs (128 to 176 atoms): 93 to 280 s each on 8 vCPUs (AMD EPYC).", "r²SCAN single point, with a search for lower electronic states, in the DFT code (128 atoms): 162 s on 16 vCPUs (AMD EPYC).", "r²SCAN single point, with a search for lower electronic states, in the DFT code, 6 runs (128 to 176 atoms): 36 to 104 s each on one H200.", "PBEsol stresses of the perfect crystal, for its lattice, in the DFT code (2 atoms): 5 s on 16 vCPUs (AMD EPYC).", "PBEsol single point, with a search for lower electronic states, in the DFT code, 3 runs (128 to 176 atoms): 19 to 25 s each on one H100.", "PBEsol single point, with a search for lower electronic states, in the DFT code, 3 runs (128 to 176 atoms): 17 to 28 s each on one H200.", "RPBE stresses of the perfect crystal, for its lattice, in the DFT code (2 atoms): 5 s on 16 vCPUs (AMD EPYC).", "RPBE single point, with a search for lower electronic states, in the DFT code, 4 runs (128 to 176 atoms): 19 to 40 s each on one H100.", "r²SCAN single point, with a search for lower electronic states, in the DFT code (176 atoms): 71 s on one H100.", "RPBE single point, with a search for lower electronic states, in the DFT code, 2 runs (176 atoms): 24 to 31 s each on one H200.", "r²SCAN relaxation (176 atoms): 25 s on one H200.", "r²SCAN relaxation, 2 runs (176 atoms): 33 to 34 s each on one H100."]}